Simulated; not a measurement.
{"material": "amorphous Al₆₈Si₃₂ oxide", "family": "amorphous high-κ oxides", "design": {"base": "Al", "second": "Si", "second_percent": 32, "third": null, "third_percent": 0, "fourth": null, "fourth_percent": 0, "nitrogen": 0}, "nominal_atomic_percent": {"Al": 25.56, "O": 62.41, "Si": 12.03}, "method": "One cell of this glass, which learned potentials quenched from the melt and DFT then relaxed. One cell's values scatter about the glass's. Springs kept the hot anions from pairing. So fast a quench leaves more disorder than a real glass has, and the composition may really crystallise or unmix. VASP then calculated the cells in r²SCAN+rVV10 at one k-point, without spin. A cell counts as relaxed if no force is over 0.15 eV/Å. A learned potential proposes how the ions follow a strain or a field, and directions in which it slides are pinned. That can leave one cell's modulus a fifth too high. The moduli are Voigt's averages, an upper bound. Neighbours are counted within 1.32 times the cation's usual distance to its three nearest anions, and their means are over the cations. The mean bond length averages each kind of bond's median. The formation energy is from the elements' crystals and molecules, whose runs had their own cutoff and k-meshes, with no correction. The electrons' responses are plain r²SCAN's. The spectrum is of independent electrons on a finer mesh, with the empty bands raised by HSE06's shift. Tauc's line is fitted where α is 30,000 to 200,000 per cm, and no gap is given where it ends well below the cells' lowest transitions. The index is at 633 nm, from ε∞ in a finite field, with that spectrum's dispersion.", "check_against_measurements": {"summary": "Against measurements on dense films and bulk glasses of oxides and oxynitrides, this method's mean error, and its root-mean-square error in a change, were: density 1% low and 5% (45 cases); Young's modulus 18% low and 21% (29 cases); index 1% high and 3% (34 cases); dielectric constant κ 3% low and 37% (76 cases); Tauc gap 13% low and 23% (31 cases, and 1 with no value). Over amorphous materials of all sorts, they were 1% high and 2% for 50 bond lengths, and 1% high and 13% for 53 coordination numbers. No formation energy or thermal conductivity was compared.", "properties": {"density": {"bar": "met", "least_change_taken_as_resolved": "12%"}, "Young's modulus": {"bar": "missed, with an error in a change of 21% (23% among films), against a bar of 11% and 64% for predicting no change", "least_change_taken_as_resolved": "26%"}, "refractive index": {"bar": "missed, with an error in a change of 4.1% among films, against a bar of 3.5% and 19% for predicting no change", "least_change_taken_as_resolved": "7%"}, "dielectric constant κ": {"bar": "missed, with an error in a change of 37% (45% among films), against a bar of 15% and 90% for predicting no change", "least_change_taken_as_resolved": "57%"}, "Tauc gap": {"bar": "missed, with an error in a change of 23%, against a bar of 9% and 39% for predicting no change", "least_change_taken_as_resolved": "26%"}, "mean bond length": {"bar": "missed, with an error in a change of 2.7% among films, against a bar of 2% and 22% for predicting no change", "least_change_taken_as_resolved": "4%"}, "mean coordination number": {"bar": "missed, with an error in a change of 13% (15% among films), against a bar of 10% and 69% for predicting no change", "least_change_taken_as_resolved": "17%"}}}, "atoms_in_the_cell": {"Al": 26, "O": 63, "Si": 12}, "density_g_per_cm3": 2.836, "youngs_modulus_gpa": 120.74, "mean_coordination": 4.289, "mean_bond_length_angstrom": 1.748, "formation_energy_ev_per_atom": -3.098, "bulk_modulus_gpa": 81.664, "shear_modulus_gpa": 48.158, "failures": [], "structure_from_the_learned_potential": {"cubic_cell_side_angstrom": 10.634, "positions_angstrom": {"Al": [[4.573, 8.678, 5.128], [3.576, 2.027, 9.269], [7.615, 4.256, 4.612], [3.25, 9.437, 9.981], [3.388, 0.995, 1.605], [6.521, 6.798, 5.48], [9.553, 2.774, 2.571], [10.293, 8.596, 3.324], [6.834, 9.57, 6.883], [3.763, 10.614, 7.178], [9.434, 8.059, 6.367], [7.41, 1.802, 5.767], [3.5, 6.139, 1.548], [3.75, 5.962, 6.944], [2.401, 9.174, 2.58], [6.793, 1.144, 9.448], [0.923, 8.029, 0.587], [7.781, 0.196, 1.664], [4.275, 3.623, 1.305], [0.395, 9.33, 8.538], [0.815, 5.51, 5.636], [8.566, 7.622, 1.473], [2.801, 4.524, 4.22], [7.603, 9.544, 4.149], [6.312, 9.256, 9.962], [10.288, 5.3, 2.911]], "O": [[6.889, 2.587, 4.15], [5.86, 4.274, 1.732], [10.44, 0.026, 9.415], [5.004, 6.753, 2.112], [3.166, 0.212, 8.859], [3.662, 5.045, 0.101], [2.749, 6.138, 8.395], [5.284, 1.896, 9.338], [1.194, 8.703, 4.243], [0.187, 2.507, 10.1], [1.061, 5.192, 3.884], [0.612, 9.188, 1.893], [8.159, 6.277, 8.902], [7.538, 6.29, 1.519], [3.255, 2.3, 0.458], [4.815, 4.756, 7.553], [9.581, 8.3, 8.326], [6.7, 5.689, 3.92], [7.602, 7.957, 6.616], [6.885, 10.17, 8.517], [3.711, 9.032, 3.694], [9.92, 7.423, 0.13], [1.106, 5.062, 10.162], [0.021, 3.978, 1.681], [2.578, 5.655, 5.67], [0.583, 3.863, 6.12], [7.042, 5.052, 6.192], [3.53, 1.678, 6.803], [7.58, 0.07, 5.69], [2.436, 2.634, 4.49], [9.196, 8.893, 4.701], [2.855, 9.309, 6.333], [2.297, 7.401, 1.498], [8.436, 9.238, 2.327], [4.769, 1.216, 4.671], [2.708, 3.451, 8.794], [10.292, 1.809, 7.557], [4.749, 8.652, 9.726], [6.254, 2.546, 6.794], [10.615, 1.933, 3.61], [6.714, 0.233, 3.144], [0.348, 9.199, 6.75], [7.728, 8.31, 10.437], [8.383, 1.776, 9.327], [1.605, 8.667, 9.685], [4.356, 3.86, 5.024], [1.283, 0.481, 5.31], [10.169, 6.578, 5.95], [5.161, 9.79, 6.5], [6.975, 4.056, 8.754], [3.275, 4.613, 2.514], [4.843, 1.91, 2.223], [3.21, 9.991, 1.024], [9.852, 6.989, 2.657], [9.102, 4.473, 10.456], [6.691, 0.067, 0.316], [8.719, 2.967, 5.779], [6.328, 8.396, 4.501], [2.212, 0.632, 2.869], [8.96, 4.248, 3.454], [9.492, 4.263, 7.947], [4.822, 7.086, 6.021], [8.625, 1.656, 1.708]], "Si": [[6.207, 4.083, 7.321], [6.247, 5.744, 2.28], [2.614, 4.91, 9.428], [5.798, 1.555, 3.476], [3.877, 2.387, 5.41], [0.004, 3.996, 0.04], [1.446, 9.545, 5.597], [9.946, 1.514, 9.133], [8.398, 4.691, 9.03], [8.835, 7.552, 9.518], [9.977, 3.214, 6.82], [1.403, 1.438, 4.027]]}}, "structure_relaxed_by_dft": {"cubic_cell_side_angstrom": 10.621, "positions_angstrom": {"Al": [[4.573, 8.673, 5.123], [3.56, 2.02, 9.252], [7.608, 4.251, 4.615], [3.24, 9.418, 9.967], [3.378, 0.991, 1.6], [6.519, 6.795, 5.472], [9.537, 2.775, 2.571], [10.284, 8.588, 3.32], [6.832, 9.563, 6.876], [3.758, 10.595, 7.173], [9.426, 8.054, 6.357], [7.415, 1.802, 5.762], [3.481, 6.12, 1.546], [3.749, 5.962, 6.931], [2.402, 9.162, 2.578], [6.781, 1.144, 9.44], [0.916, 8.021, 0.592], [7.766, 0.198, 1.659], [4.272, 3.61, 1.293], [0.4, 9.311, 8.525], [0.826, 5.51, 5.625], [8.551, 7.621, 1.468], [2.8, 4.517, 4.211], [7.599, 9.535, 4.141], [6.299, 9.244, 9.951], [10.275, 5.301, 2.91]], "O": [[6.885, 2.588, 4.148], [5.855, 4.259, 1.735], [10.433, 0.015, 9.412], [4.978, 6.734, 2.126], [3.148, 0.208, 8.85], [3.659, 5.041, 0.09], [2.734, 6.136, 8.372], [5.269, 1.888, 9.316], [1.201, 8.672, 4.233], [0.188, 2.5, 10.094], [1.062, 5.178, 3.875], [0.611, 9.184, 1.894], [8.145, 6.274, 8.886], [7.516, 6.295, 1.519], [3.249, 2.297, 0.45], [4.803, 4.756, 7.555], [9.563, 8.3, 8.31], [6.694, 5.683, 3.922], [7.598, 7.952, 6.608], [6.883, 10.16, 8.512], [3.71, 9.044, 3.696], [9.906, 7.416, 0.13], [1.104, 5.057, 10.149], [0.019, 3.975, 1.685], [2.587, 5.66, 5.651], [0.605, 3.865, 6.127], [7.034, 5.053, 6.192], [3.528, 1.672, 6.8], [7.576, 0.071, 5.681], [2.435, 2.633, 4.489], [9.193, 8.891, 4.696], [2.862, 9.282, 6.327], [2.286, 7.388, 1.503], [8.427, 9.234, 2.323], [4.764, 1.217, 4.665], [2.695, 3.443, 8.772], [10.287, 1.799, 7.547], [4.738, 8.637, 9.699], [6.253, 2.548, 6.78], [10.596, 1.939, 3.617], [6.712, 0.234, 3.141], [0.353, 9.177, 6.741], [7.715, 8.304, 10.428], [8.372, 1.765, 9.313], [1.603, 8.65, 9.679], [4.359, 3.861, 5.015], [1.284, 0.468, 5.299], [10.162, 6.571, 5.937], [5.162, 9.786, 6.49], [6.963, 4.051, 8.755], [3.266, 4.591, 2.501], [4.833, 1.906, 2.216], [3.206, 9.973, 1.021], [9.837, 6.985, 2.653], [9.088, 4.47, 10.453], [6.667, 0.069, 0.318], [8.718, 2.974, 5.773], [6.323, 8.386, 4.491], [2.204, 0.635, 2.861], [8.949, 4.25, 3.453], [9.487, 4.256, 7.946], [4.823, 7.084, 6.021], [8.614, 1.657, 1.704]], "Si": [[6.197, 4.083, 7.319], [6.234, 5.736, 2.283], [2.607, 4.905, 9.407], [5.792, 1.556, 3.47], [3.876, 2.388, 5.409], [0.005, 3.991, 0.044], [1.453, 9.519, 5.586], [9.94, 1.504, 9.126], [8.388, 4.69, 9.024], [8.821, 7.55, 9.503], [9.98, 3.212, 6.816], [1.399, 1.438, 4.025]]}}, "run_times": ["melt and quench on the learned potential PET-MAD-S 1.6, 3 runs (101 atoms): 3,037 to 3,543 s each on 4 vCPUs (Intel Xeon).", "r²SCAN+rVV10 relaxation in VASP, 6 runs (96 to 101 atoms): 152 to 257 s each on 16 vCPUs (AMD EPYC, Intel Xeon).", "r²SCAN response to a field in VASP, 4 runs (96 to 101 atoms): 457 to 844 s each on 16 vCPUs (AMD EPYC, Intel Xeon).", "r²SCAN+rVV10 force constants in VASP, 4 runs (96 to 101 atoms): 263 to 536 s each on 16 vCPUs (AMD EPYC).", "r²SCAN+rVV10 elastic constants in VASP, 6 runs (96 to 101 atoms): 475 to 1,130 s each on 16 vCPUs (AMD EPYC).", "HSE06 levels in VASP, 4 runs (96 to 101 atoms): 110 to 150 s each on 16 vCPUs (AMD EPYC).", "r²SCAN optical spectrum in VASP, 4 runs (96 to 101 atoms): 323 to 640 s each on 16 vCPUs (AMD EPYC, Intel Xeon).", "r²SCAN response to a field in VASP (again, by damped steps, as the Born charges had missed their sum rule) (101 atoms): 939 s on 16 vCPUs (Intel Xeon).", "melt and quench on the learned potential PET-MAD-S 1.6 (with VASP's single points, to correct its pressure), 3 runs (96 to 101 atoms): 6,021 to 6,425 s each on 4 vCPUs (AMD EPYC)."]}